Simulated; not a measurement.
{"formula": "Cs2CaCuBr5", "space_group": "Cmc2_1", "property": "band gap", "method": {"name": "HSE06, without phonons or spin–orbit coupling, but for the values that name the coupling", "program": "dft", "known_error": "In our tests on 80 compounds of Cu or Ag, HSE06 missed the measured gap by 0.35 eV on average, and was usually too narrow."}, "notes": ["The remaining notes are on the crystal's structure and ground state.", "r²SCAN binds monovalent Cu in halides too weakly against divalent Cu and the metal, by 0.3 to 0.5 eV for each Cu atom in our tests against measurement. So it makes the real CuCl, CuBr and CuI unstable, and halides with less Cu too stable."], "caution": "The crystal's structure or ground state is in some doubt; see the notes after the results.", "structure": {"cell": {"a": 4.329, "b": 19.605, "c": 14.725}, "sites": [["Cs", "4a", 0, 0.1252, 0], ["Cs", "4a", 0, 0.1274, 0.3544], ["Ca", "4a", 0, 0.1826, 0.6704], ["Cu", "4a", 0, 0.4466, 0.2735], ["Br", "4a", 0, 0.0355, 0.6903], ["Br", "4a", 0, 0.3135, 0.0393], ["Br", "4a", 0, 0.3172, 0.307], ["Br", "4a", 0, 0.3267, 0.6769], ["Br", "4a", 0, 0.4993, 0.42]], "relaxed_in": "r²SCAN+rVV10", "starting_structure": "a calculated one from the Alexandria database"}, "values": {"band_gap_eV": 3.82, "gap_type": "direct", "valence_top_at": "Γ", "conduction_bottom_at": "Γ", "least_direct_gap_eV": 3.82, "band_gap_with_spin_orbit_eV": 3.79}, "ground_state": {"method": "r²SCAN+rVV10", "program": "dft", "energy_above_hull_meV_per_atom": 36, "band_gap_eV": 2.53, "magnetic_order": "none"}, "notes_on_the_results": {"notes": ["The gap with spin–orbit coupling is HSE06's, less the 0.03 eV that the coupling takes from the gap in r²SCAN on this structure.", "The remaining notes are on the crystal's structure and ground state.", "The crystal's relaxation moved far from the starting structure."]}, "run_times": {"this_property": ["HSE06 single point with band energies (18 atoms, 20 k-points, bands at 3 k-points): 19 s on 32 vCPUs (AMD EPYC).", "r²SCAN single point, 2 runs (18 atoms): 23 s (20 k-points) and 58 s (80 k-points) on 4 vCPUs (Intel Xeon).", "r²SCAN single point with band energies (18 atoms, 20 k-points, bands at 54 k-points): 25 s on 16 vCPUs (Intel Xeon).", "r²SCAN single point with band energies (18 atoms, 20 k-points, bands at 5 k-points): 35 s on 4 vCPUs (Intel Xeon).", "r²SCAN+SOC single point with band energies (18 atoms, 20 k-points, with a search for the band edges over many further k-points): 3.2 min on 16 vCPUs (Intel Xeon).", "Together these used 76 vCPU-minutes.", "Of these, the runs added for a study of the band edges with spin–orbit coupling (methods run: r²SCAN, r²SCAN+SOC) used 66 vCPU-minutes.", "A calculation may also rest on runs that weren't added for it."]}}